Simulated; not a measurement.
{"formula": "C8H12Cl2N4Zn", "space_group": "P-1", "property": "Bader charges", "method": {"name": "r²SCAN+rVV10, with Bader's analysis of the density", "program": "our DFT code", "known_error": "In our tests on over 100 crystals, our DFT code's and VASP's mean charges of an element differed by 0.01 e in the median, and by about 0.3 e at most, in perchlorates, where our DFT code's match a calculation with all the electrons."}, "notes": ["Sites are numbered by element in the order of the structure's list, and are given only where an element's atoms differ by 0.05 e or more.", "A Bader charge is not an oxidation state: in a salt it's usually smaller, and in an alloy it also counts how the atoms share the space.", "Our own script averages the atoms' charges, and gives any maximum of the density on a bond between two like atoms of a non-metal or metalloid to those atoms.", "The remaining notes are on the crystal's structure and ground state.", "In a crystal of molecules, the gap in r²SCAN+rVV10 was typically 35 to 45% narrower than by G₀W₀ in our tests."], "structure": {"cell": {"a": 6.874, "b": 8.867, "c": 9.891, "alpha": 70.19, "beta": 75.08, "gamma": 84.02}, "sites": [["Zn", "2i", 0.1809, 0.3708, 0.1721], ["C", "2i", 0.0609, 0.9234, 0.7014], ["C", "2i", 0.1519, 0.0768, 0.6813], ["C", "2i", 0.1491, 0.8323, 0.5981], ["C", "2i", 0.1663, 0.5934, 0.5543], ["C", "2i", 0.191, 0.0813, 0.0775], ["C", "2i", 0.2904, 0.8944, 0.465], ["C", "2i", 0.3068, 0.6573, 0.421], ["C", "2i", 0.3811, 0.1776, 0.9929], ["N", "2i", 0.0876, 0.1441, 0.1946], ["N", "2i", 0.0859, 0.6817, 0.6401], ["N", "2i", 0.3318, 0.3496, 0.9646], ["N", "2i", 0.3664, 0.8082, 0.3755], ["H", "2i", 0.0522, 0.1458, 0.7446], ["H", "2i", 0.0909, 0.0967, 0.0035], ["H", "2i", 0.1172, 0.4703, 0.593], ["H", "2i", 0.1944, 0.1509, 0.5651], ["H", "2i", 0.2277, 0.9535, 0.1197], ["H", "2i", 0.2363, 0.3873, 0.8956], ["H", "2i", 0.2922, 0.0505, 0.719], ["H", "2i", 0.342, 1.0168, 0.4279], ["H", "2i", 0.3693, 0.5842, 0.3509], ["H", "2i", 0.4462, 0.1501, 0.8906], ["H", "2i", 0.4583, 0.4162, 0.9153], ["H", "2i", 0.4925, 0.1474, 0.0598], ["Cl", "2i", 0.1284, 0.6431, 0.1077], ["Cl", "2i", 0.4313, 0.3123, 0.2975]], "relaxed_in": "r²SCAN+rVV10", "starting_structure": "a measured one from the Crystallography Open Database"}, "values": {"mean_charges_e": {"Zn": 1.22, "C": 0.45, "N": -1.26, "H": 0.14, "Cl": -0.71}, "charges_of_unlike_sites_e": {"C1": 0.76, "C2": -0.07, "C3": 0.54, "C4": 0.56, "C5": 0.35, "C6": 0.57, "C7": 0.58, "C8": 0.33, "N1": -1.3, "N2": -1.31, "N3": -1.14, "N4": -1.26, "H1": 0.07, "H2": 0.06, "H3": 0.1, "H4": 0.07, "H5": 0.06, "H6": 0.41, "H7": 0.08, "H8": 0.12, "H9": 0.13, "H10": 0.05, "H11": 0.43, "H12": 0.04}, "mean_basin_volumes_Å3": {"Zn": 11.0, "C": 8.8, "N": 13.8, "H": 5.7, "Cl": 33.1}}, "ground_state": {"method": "r²SCAN+rVV10", "program": "our DFT code", "energy_above_hull_meV_per_atom": 189, "magnetic_order": "none"}, "notes_on_the_results": {"notes": ["The remaining notes are on the crystal's structure and ground state.", "Its volume ends 6% smaller than in the measured structure from which it began. The calculation leaves out thermal and zero-point expansion."]}, "run_times": {"this_property": ["Our DFT code, r²SCAN+rVV10 single point with Bader charges (54 atoms, 80 k-points): 53 s on 16 vCPUs (Intel Xeon)."]}}